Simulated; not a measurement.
{"material": "amorphous Ta₇₄Bi₁₄Ti₁₂ oxide", "nominal_atomic_percent": {"Bi": 4.24, "O": 69.7, "Ta": 22.42, "Ti": 3.64}, "how_its_cells_were_made": "The learned potential PET-MAD-S 1.6 cooled 6 melts of about 99 atoms (starting temperature 4000 to 4400 K) at 88 to 98 K/ps, with its pressure corrected to DFT's, to 45% of their starting temperature, and then to 300 K in a few ps. VASP, in r²SCAN+rVV10 without spin, then relaxed each glass's atoms and volume at 0 K. Springs kept the hot anions from pairing. So fast a quench leaves more disorder than a real glass has, and the composition may really crystallise or unmix.", "cell": "Number 6 of 6. One cell's values scatter about the glass's.", "atoms_in_the_cell": {"Bi": 4, "O": 69, "Ta": 22, "Ti": 4}, "structure": {"method": "A learned potential's quench, last relaxed in r²SCAN+rVV10 by our DFT code.", "cubic_cell_side_angstrom": 11.159, "positions_angstrom": {"Bi": [[4.36, 4.17, 4.7], [8.5, 10.14, 10.06], [8.5, 9.45, 2.61], [2.59, 1.08, 5.98]], "O": [[8.36, 1.85, 3.81], [10.98, 9.24, 9.94], [2.0, 2.17, 0.11], [8.41, 4.67, 3.23], [7.43, 0.5, 8.27], [8.82, 10.54, 6.26], [6.67, 3.39, 4.86], [8.15, 6.0, 9.26], [4.52, 1.63, 0.06], [3.24, 3.08, 2.09], [9.99, 0.79, 8.66], [7.31, 0.45, 0.0], [1.77, 0.99, 8.18], [3.91, 7.37, 1.23], [9.69, 10.04, 0.94], [8.02, 4.75, 0.4], [6.21, 6.37, 4.49], [3.82, 2.32, 8.79], [0.81, 0.22, 1.68], [7.74, 8.26, 10.77], [0.42, 11.11, 6.37], [4.04, 5.36, 8.91], [3.49, 6.88, 4.11], [1.79, 9.32, 8.25], [8.9, 2.61, 6.53], [6.01, 2.41, 2.01], [8.79, 5.48, 5.8], [6.51, 0.52, 5.54], [1.08, 0.08, 10.27], [7.29, 9.02, 8.35], [2.99, 10.17, 5.84], [5.09, 10.29, 7.31], [2.34, 9.37, 0.44], [5.52, 3.88, 10.47], [1.2, 5.38, 2.07], [2.1, 7.15, 9.68], [3.17, 4.86, 0.17], [6.53, 6.65, 7.42], [9.27, 3.42, 9.39], [9.27, 7.36, 2.86], [2.54, 9.25, 3.29], [3.65, 10.7, 9.46], [6.81, 7.14, 2.0], [9.96, 6.02, 0.97], [6.44, 0.08, 2.78], [5.72, 6.46, 10.63], [10.1, 9.96, 3.86], [9.29, 7.9, 5.7], [10.56, 3.58, 4.67], [4.49, 1.99, 4.4], [0.17, 4.33, 10.72], [5.07, 8.76, 3.07], [4.67, 8.08, 9.21], [6.87, 8.8, 5.65], [10.53, 6.61, 9.7], [0.78, 8.34, 5.33], [3.65, 0.21, 2.06], [10.58, 9.11, 7.65], [5.21, 9.91, 0.62], [4.57, 3.93, 6.73], [0.74, 2.95, 2.27], [0.45, 8.29, 1.65], [0.09, 6.05, 4.13], [6.8, 3.08, 8.26], [2.15, 3.9, 4.81], [5.22, 5.05, 2.11], [1.71, 1.11, 4.07], [3.49, 7.87, 6.68], [0.27, 6.51, 7.22]], "Ta": [[10.41, 9.76, 5.7], [1.53, 3.92, 0.7], [2.14, 1.38, 2.33], [0.5, 9.92, 0.53], [6.33, 1.56, 4.03], [6.96, 10.34, 6.87], [6.83, 7.35, 9.39], [3.8, 6.5, 10.35], [8.64, 3.41, 4.74], [3.74, 9.24, 8.03], [3.71, 9.36, 1.74], [0.49, 7.7, 8.72], [0.36, 10.84, 8.46], [8.45, 2.14, 8.22], [4.83, 3.52, 1.0], [2.62, 8.46, 5.02], [8.19, 5.91, 1.91], [5.76, 0.51, 0.98], [7.35, 6.98, 5.83], [9.46, 5.07, 10.32], [4.99, 3.69, 8.53], [5.03, 6.9, 2.89]], "Ti": [[2.84, 1.06, 9.81], [10.4, 6.46, 5.72], [11.07, 6.78, 2.29], [0.81, 4.22, 3.75]]}}, "density": {"method": "The volume that VASP's r²SCAN+rVV10 gave after the learned potential's quench.", "known_error": "It was 4% from the measured density (root mean square) in 45 oxide glasses and dense films.", "g_per_cm3": 7.3}, "thermal_conductivity": {"method": "Calculated by the harmonic theory of Allen and Feldman, in r²SCAN+rVV10 without spin, by our plane-wave PAW DFT code. That relaxed the cell's atoms again at its volume, to 0.003 eV/Å, and found its force constants by perturbation theory, at 500 eV and Γ. They were interpolated to 4×4×4 wavevectors, with the long-ranged forces of the Born charges. A mode's diffusivity sums its couplings to the others by the heat flux, and we gave that sum's delta function a Gaussian's standard deviation of 1.1 meV, which is four spacings of the lower half of the modes. The modes have Bose–Einstein statistics, and the structure is frozen at every temperature. Anharmonicity, the long free paths of sound waves, any electrons' heat and a film's interfaces are left out.", "known_error": "It usually reads low, and it failed its check on films. For about 55 bulk oxide glasses at room temperature, it gave a median 0.8 of the measured value, and 0.65 to 1.1 for eight in ten. About a quarter of those were measured as diffusivities, which we multiplied by our own heat capacities. For 19 oxide and nitride films the median was 0.8 too, but that range was 0.5 to 1.6, and it predicted the changes between one laboratory's films no better than assuming none. In–Zn and In–Ga–Zn oxides read 0.45 to 0.75, and no oxide of Hf or Zr could be checked. Other temperatures are nearly unchecked, and the cold values can be much lower still, as Si₃N₄'s was at 100 K.", "at_300_k_w_per_m_k": 0.689, "along_x_y_and_z_at_300_k_w_per_m_k": [0.688, 0.677, 0.7], "by_temperature_w_per_m_k": {"100 K": 0.346, "150 K": 0.474, "200 K": 0.568, "250 K": 0.637, "300 K": 0.689, "400 K": 0.756, "500 K": 0.796, "600 K": 0.821}}, "dielectric_response": {"method": "Perturbation theory in r²SCAN+rVV10 by our DFT code, on a shifted 2×2×2 mesh, with the ions' part from the harmonic modes at Γ. One soft mode can dominate that part in a cell.", "known_error": "These weren't themselves checked against measurements. In 356 oxide cells both constants were a median 2% above those of a method in VASP, whose static constant erred by about 25% against measured oxides. That one was 1.6 to 1.8 times too high for five of nine films with much La or Zr, and only 0.4 to 0.6 of the four highest measured constants, those of Nb₂O₅, SrTa₂O₆, LaLuO₃ and a bismuth borate.", "electronic_dielectric_constant": 4.53, "static_dielectric_constant": 22.7, "mean_born_charges_e": {"Bi": 4.48, "O": -2.58, "Ta": 6.4, "Ti": 4.79}}, "run_times": ["r²SCAN+rVV10 relaxation, perturbation theory with a field and Allen–Feldman sums in our DFT code (99 atoms): 580 s on 16 vCPUs (AMD EPYC)."]}